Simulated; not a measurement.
{"formula": "NaCuGaF6", "space_group": "C2/c", "property": "orbital make-up of the electronic states", "method": {"name": "r²SCAN+U (U = 3 eV on Cu), with Löwdin's projections of the states", "program": "our DFT code", "known_error": "In our tests on eleven compounds of Cr to Ni, VASP's U, which acts on other orbitals than our DFT code's, gave the d states 1 to 9 points more of the valence edge, in one made the lowest empty state another band's, and moved the d states' centre up by up to 0.4 eV and the anion's p down by up to 0.6 in the five where those were compared, while another choice of orbitals often changes a share by 10 to 60% of itself."}, "notes": ["Our DFT code projects the states on free atoms' orbitals, made orthogonal by Löwdin's method, and our own script averages over energy, so counts and shares are approximate.", "A shell's centre is the mean energy of the middle 80% of its filled states, over all its element's atoms, and its marks are the means around their 10% and 90% points. Its count includes its share of the bonds, so a formally empty shell has one too.", "What a shell has below the lowest energy that is counted, as in the 2s bands of N, O and F, is left out, so its count can be short.", "Energies are from the valence-band top, and states are counted down to −12 eV, or −17 for Ga 4s. A shell may have gaps between its marks, so its centre is a mean and needn't be a level. Weight in a distant band can pull a mark far out, and the centre too.", "The U lowers the filled states of the shell that it acts on and raises the empty ones, so these figures depend on its size.", "The shares of the highest filled and the lowest empty state are means over any states that are degenerate with them. Those within 0.3 eV can differ, since a flatter band nearby can outweigh that state.", "The rest of the states lies in shells that aren't named, such as most elements' outer s, or in no orbital, as between the atoms. Most metals' empty p shells aren't projected on, so their neighbours' counts and shares take in part of that weight.", "The remaining notes are on the crystal's structure and ground state.", "In our tests on five chlorides and bromides, the gap in r²SCAN with a U was up to 1.5 eV too narrow. We have tested no fluoride, whose gap may be several eV too narrow.", "r²SCAN+U can choose the wrong magnetic order, or give one to a crystal that really has none.", "With a U, an order of the d orbitals can distort a crystal far more than it really does."], "caution": "The crystal's structure or ground state is in some doubt; see the notes after the results.", "values": {"filled_shells": {"Cu 3d": {"electrons_per_atom": 9.1, "centre_eV": -2.94, "lower_mark_eV": -5.3, "upper_mark_eV": -0.7}, "Ga 4s": {"electrons_per_atom": 0.4, "centre_eV": -6.18, "lower_mark_eV": -6.4, "upper_mark_eV": -4.8}, "Ga 4p": {"electrons_per_atom": 0.5, "centre_eV": -4.29, "lower_mark_eV": -5.0, "upper_mark_eV": -2.5}, "F 2p": {"electrons_per_atom": 5.6, "centre_eV": -2.96, "lower_mark_eV": -5.0, "upper_mark_eV": -1.6}}, "shares_within_0.3_eV_of_the_valence_band_top_percent": {"Cu 3d": 55, "F 2p": 43, "the rest": 2}, "shares_within_0.3_eV_of_the_conduction_band_bottom_percent": {"Cu 3d": 80, "F 2p": 16, "the rest": 3}, "shares_of_the_highest_filled_state_percent": {"Cu 3d": 54, "F 2p": 44, "the rest": 1}, "shares_of_the_lowest_empty_state_percent": {"Cu 3d": 81, "F 2p": 15, "Ga 4p": 1, "the rest": 3}, "other_spins_edge_below_the_valence_band_top_eV": 0.54, "other_spins_edge_above_the_conduction_band_bottom_eV": 2.35, "top_and_bottom_have_opposite_spins": false}, "structure": {"cell": {"a": 5.086, "b": 9.133, "c": 9.652, "beta": 91.06}, "sites": [["Na", "4a", 0, 0, 0], ["Cu", "4e", 0, 0.3322, 0.25], ["Ga", "4e", 0, 0.6634, 0.25], ["F", "8f", 0.1435, 0.4864, 0.6415], ["F", "8f", 0.1781, 0.1841, 0.6469], ["F", "8f", 0.1984, 0.1766, 0.1357]], "relaxed_in": "r²SCAN+U (U = 3 eV on Cu)", "starting_structure": "a calculated one from the Alexandria database"}, "ground_state": {"method": "r²SCAN+U", "program": "our DFT code", "energy_above_hull_meV_per_atom": 10, "magnetic_order": "ferromagnetic", "kind_of_order_is_decided_in_this_method": false}, "notes_on_the_results": {"notes": ["The remaining notes are on the crystal's structure and ground state.", "The crystal's relaxation began in space group P-31c with 18 atoms in the primitive cell, and didn't keep that symmetry.", "The magnetic order is undecided, since the lowest states are too close to rank with confidence.", "The electrons with a U may settle in several states, and this is the lowest that a search found in this cell."]}, "run_times": {"this_property": ["Our DFT code, r²SCAN+U single point with density of states (18 atoms, 108 k-points, 1,014-point k-mesh for the density of states, spin-polarised): 74 s on 16 vCPUs (Intel Xeon)."]}}